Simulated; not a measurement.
{"material": "ScAg on AlN(0001)", "family": "contacts to nitride semiconductors", "design": {"semiconductor": "AlN", "face": "(0001)", "contact": "ScAg"}, "name": "ScAg on AlN(0001)", "semiconductor": "AlN", "semiconductor_face": "(0001)", "contact": "ScAg", "contact_structure": "relaxed from COD 1509537", "contact_space_group": "Pm-3m", "spin": "none, so any magnetic order is left out", "terminating_element": null, "segregated_element": null, "method": "Periodic cells of alternating semiconductor and contact, each with two interfaces and its own orientation of the contact, which takes the strain. The learned potential PET-MAD chose each cell's endings and arrangement. Our DFT code then relaxed all but the semiconductor's middle in r²SCAN (PAW, 480 eV). A barrier joins r²SCAN's Fermi level to the bulk's HSE06 band edges through the electrostatic potential in that middle, with spin–orbit coupling in the valence edge. It is the named face's, and the interface energy is the mean of that face's and the opposite one's. The interface energy is against the bulk semiconductor and the strained contact, whose strain energy is the learned potential's, at the chemical potentials given, which are in the middle of any range that is left free, and against the pure element for any added atoms. That with no reservoir has each cell at the potentials that favour it least, of those that the two crystals allow. A relaxation has settled once its forces are under 0.12 eV/Å and the next step promises under 0.03 eV, or once they are under 0.35 eV/Å and two steps have gained under 0.03 eV.", "check_against_measurements": {"summary": "This method failed its comparison with measurements on such contacts. Against published electron barriers of 13 contacts on GaN and AlN, it was 1.16 eV off (root mean square), though studies of n-type and p-type layers differ by more than that among themselves. Within one study, the difference between two contacts was 1.00 eV off, which is worse than the 0.42 eV of predicting none. AlGaN₂, BN, most compounds and interface energies are unchecked. That comparison came before the search was made to favour stoichiometric faces, and a rerun of most of its cases was still worse than predicting none. The calculated gaps of GaN and AlN are 3.15 and 5.61 eV, against a measured 3.43 (Liu et al., MRS Proceedings) and 6.02 (Physical Review B 82, 075208, 2010). So these values are this method's, and aren't known to be a real contact's.", "properties": {}}, "notes": ["on this polar face the barrier is rough, as the potential's slope in the semiconductor's middle is followed in a straight line to the face", "every interface is clean and at 0 K; the search lets the outer 3 to 4 Å of each crystal mix, which for a reactive metal can take up most or all of the contact, as that may be only 11 Å thick", "the search is short and can miss the lowest arrangement, and the barriers have no image lowering or band bending", "the k-mesh is shifted to leave out the zone's centre, so states at a band's very edge aren't sampled; a negative barrier means that the Fermi level lies in the band, and its size is rough", "VASP supplied the band edges' small steps from the k-mesh to the true extrema, and the spin–orbit shift", "in choosing the cells, any more or less N than a stoichiometric face has was priced at whichever end of the semiconductor's range of chemical potentials favours it least", "the search could add or remove outer atoms, so the element that meets the contact needn't be the one that usually ends this face"], "caution": "Some of these results are doubtful; see the notes after them.", "electron_barrier_eV": 3.14, "hole_barrier_eV": 2.47, "hse06_band_gap_eV": 5.61, "interface_energy_J_per_m2": 0.67, "interface_energy_with_no_reservoir_J_per_m2": 1.33, "values_are": "means over the cells", "cells_without_a_result": 0, "barrier_standard_error_eV": 0.19, "barrier_standard_error_is": "from the 0.27 eV by which such a contact's cells usually scatter", "chemical_potentials_against_the_elements_eV": {"Al": -1.63, "N": -1.63, "Sc": -0.29, "Ag": -0.29}, "cells": [{"contact_face": "(111)", "contact_strains_percent": [-1.8, -1.8], "area_angstrom2": 58.5, "formula": "Ag18Al61N63Sc21", "electron_barrier_eV": 3.2, "hole_barrier_eV": 2.41, "interface_energy_J_per_m2": 0.79, "rough_electron_barrier_at_the_opposite_face_eV": 1.1, "k_mesh": [4, 4, 1], "largest_force_eV_per_angstrom": 0.071, "relaxation_settled": true, "thickest_mixed_layer_angstrom": 2.3, "contact_atoms": 39, "contact_atoms_over_3.6_angstrom_from_the_semiconductors": 22, "structure_from_the_learned_potential": {"lattice_angstrom": [[-1.553, 8.069, 0.0], [-6.212, -5.38, 0.0], [1.421, 3.722, 35.496]], "species": ["Ag", "Ag", "Ag", "Ag", "Ag", "Sc", "Ag", "Sc", "Sc", "Sc", "Sc", "Sc", "N", "N", "N", "N", "N", "N", "N", "Al", "Al", "Al", "Al", "Al", "Al", "Al", "N", "N", "N", "N", "N", "N", "N", "Al", "Al", "Al", "Al", "Al", "Al", "Al", "N", "N", "N", "N", "N", "N", "N", "Al", "Al", "Al", "Al", "Al", "Al", "Al", "N", "N", "N", "N", "N", "N", "N", "Al", "Al", "Al", "Al", "Al", "Al", "Al", "N", "N", "N", "N", "N", "N", "N", "Al", "Al", "Al", "Al", "Al", "Al", "Al", "N", "N", "N", "N", "N", "N", "N", "Al", "Al", "Al", "Al", "Al", "Al", "Al", "N", "N", "N", "N", "N", "N", "N", "Al", "Al", "Al", "Al", "Al", "Al", "Al", "N", "N", "N", "N", "N", "N", "N", "Al", "Al", "Al", "Al", "Al", "Al", "Al", "N", "N", "N", "N", "N", "N", "N", "Al", "Al", "Al", "Al", "Sc", "Sc", "Sc", "Al", "Ag", "Ag", "Ag", "Sc", "Sc", "Sc", "Ag", "Ag", "Ag", "Sc", "Sc", "Sc", "Ag", "Ag", "Ag", "Sc", "Sc", "Sc", "Ag", "Ag", "Ag", "Sc", "Sc", "Sc"], "cartesian_positions_angstrom": [[-7.153, 1.806, -14.483], [-2.829, 2.466, -14.424], [-4.379, -1.533, -14.417], [-6.363, -3.526, -14.318], [-3.201, 5.391, -14.217], [-4.68, 0.89, -12.624], [-6.03, 3.599, -12.622], [-6.179, -1.799, -12.015], [-1.568, 6.284, -11.955], [-1.507, 0.818, -12.032], [-3.128, -1.801, -11.935], [-3.162, 3.548, -11.926], [-1.534, 2.662, -10.414], [-6.243, 0.021, -10.408], [-4.675, -2.604, -10.337], [-3.13, 5.354, -10.358], [-1.602, 8.024, -10.345], [-3.082, -0.024, -10.382], [-4.585, 2.692, -10.313], [-6.176, 1.834, -9.715], [-6.169, -3.619, -9.68], [-4.676, -0.822, -9.653], [-1.554, 4.465, -9.646], [-4.717, 4.471, -9.645], [-3.094, 1.748, -9.65], [-1.562, -0.921, -9.601], [-6.209, 1.797, -7.833], [-6.207, -3.59, -7.817], [-4.663, -0.874, -7.796], [-1.553, 4.476, -7.801], [-4.668, 4.486, -7.792], [-3.088, 1.781, -7.793], [-1.561, -0.91, -7.763], [-4.657, 2.684, -7.173], [-7.757, 2.687, -7.168], [-6.216, 0.014, -7.164], [-4.665, -2.679, -7.166], [-1.544, 2.681, -7.159], [-3.108, -0.001, -7.138], [-3.112, 5.367, -7.148], [-4.662, -2.687, -5.294], [-6.216, 0.003, -5.294], [-3.106, -0.001, -5.276], [-4.659, 2.688, -5.298], [0.003, 0.0, -5.296], [-1.55, 2.688, -5.29], [-3.106, 5.374, -5.284], [-6.21, -3.588, -4.663], [-1.552, 4.481, -4.661], [-4.663, -0.896, -4.661], [-6.211, 1.794, -4.664], [-1.55, -0.898, -4.662], [-3.106, 1.795, -4.662], [-4.663, 4.482, -4.665], [-6.212, -3.586, -2.781], [-1.553, 4.483, -2.781], [-4.659, -0.897, -2.781], [-6.212, 1.793, -2.781], [-1.553, -0.897, -2.781], [-3.106, 1.793, -2.781], [-4.659, 4.483, -2.781], [-4.659, -2.69, -2.193], [-6.212, 0.0, -2.193], [-3.106, 0.0, -2.193], [-4.659, 2.69, -2.193], [0.0, 0.0, -2.193], [-1.553, 2.69, -2.193], [-3.106, 5.38, -2.193], [-4.659, -2.69, -0.294], [-6.212, 0.0, -0.294], [-3.106, 0.0, -0.294], [-4.659, 2.69, -0.294], [0.0, 0.0, -0.294], [-1.553, 2.69, -0.294], [-3.106, 5.38, -0.294], [-6.212, -3.586, 0.294], [-1.553, 4.483, 0.294], [-4.659, -0.897, 0.294], [-6.212, 1.793, 0.294], [-1.553, -0.897, 0.294], [-3.106, 1.793, 0.294], [-4.659, 4.483, 0.294], [-6.212, -3.586, 2.193], [-1.553, 4.483, 2.193], [-4.659, -0.897, 2.193], [-6.212, 1.793, 2.193], [-1.553, -0.897, 2.193], [-3.106, 1.793, 2.193], [-4.659, 4.483, 2.193], [-4.659, -2.69, 2.781], [-6.212, 0.0, 2.781], [-3.106, 0.0, 2.781], [-4.659, 2.69, 2.781], [0.0, 0.0, 2.781], [-1.553, 2.69, 2.781], [-3.106, 5.38, 2.781], [-4.66, -2.686, 4.687], [-6.207, -0.003, 4.689], [-3.109, 0.003, 4.687], [-4.654, 2.688, 4.681], [-0.0, 0.002, 4.69], [-1.556, 2.686, 4.681], [-3.108, 5.383, 4.691], [-6.214, -3.58, 5.266], [-1.552, 4.477, 5.253], [-4.653, -0.896, 5.279], [-6.206, 1.795, 5.257], [-1.559, -0.889, 5.266], [-3.106, 1.793, 5.278], [-4.665, 4.477, 5.261], [-1.554, 4.476, 7.152], [-6.2, 1.796, 7.159], [-4.674, 4.469, 7.166], [-6.213, -3.573, 7.176], [-1.561, -0.886, 7.182], [-3.102, 1.797, 7.194], [-4.649, -0.894, 7.207], [-3.115, 5.372, 7.692], [-7.754, 2.696, 7.72], [-6.223, 0.006, 7.721], [-1.553, 2.694, 7.77], [-4.653, 2.681, 7.775], [-4.655, -2.696, 7.764], [-3.103, 0.02, 7.812], [-3.136, 5.281, 9.568], [-7.691, 2.732, 9.607], [-6.323, 0.06, 9.614], [-1.468, 2.735, 9.7], [-4.69, 2.688, 9.706], [-4.637, -2.768, 9.696], [-3.111, 0.055, 9.73], [-6.222, 1.802, 10.245], [-1.592, 4.513, 10.208], [-4.644, 4.456, 10.24], [-6.188, -3.61, 10.247], [-1.497, -0.939, 10.438], [-4.735, -0.889, 10.465], [-3.074, 1.872, 10.707], [-7.47, 0.961, 12.744], [-3.14, 4.512, 12.631], [-0.528, 0.839, 12.78], [-4.943, 0.51, 12.916], [-5.573, 3.271, 13.582], [-6.64, -1.789, 13.653], [-2.567, -1.054, 13.784], [-2.851, 1.976, 13.973], [-1.346, 6.443, 15.303], [-4.398, -2.561, 15.393], [-4.804, 0.367, 15.723], [-0.532, 1.094, 15.727], [-3.258, 4.366, 15.723], [-2.363, -0.77, 16.911], [-5.654, 2.829, 16.903], [-0.565, 3.756, 16.908], [-1.445, 6.271, 18.089], [-2.909, 2.156, 18.055], [-4.194, -2.641, 18.12], [-4.901, 0.133, 18.466], [-0.298, 1.035, 18.497], [-3.359, 4.649, 19.681], [-2.303, -0.56, 20.117], [-5.578, 2.771, 20.131], [-0.647, 3.631, 20.117]]}, "structure_relaxed_in_r2scan": {"lattice_angstrom": [[-1.553, 8.069, 0.0], [-6.212, -5.38, 0.0], [1.594, 3.71, 35.449]], "species": ["Ag", "Ag", "Ag", "Ag", "Ag", "Sc", "Ag", "Sc", "Sc", "Sc", "Sc", "Sc", "N", "N", "N", "N", "N", "N", "N", "Al", "Al", "Al", "Al", "Al", "Al", "Al", "N", "N", "N", "N", "N", "N", "N", "Al", "Al", "Al", "Al", "Al", "Al", "Al", "N", "N", "N", "N", "N", "N", "N", "Al", "Al", "Al", "Al", "Al", "Al", "Al", "N", "N", "N", "N", "N", "N", "N", "Al", "Al", "Al", "Al", "Al", "Al", "Al", "N", "N", "N", "N", "N", "N", "N", "Al", "Al", "Al", "Al", "Al", "Al", "Al", "N", "N", "N", "N", "N", "N", "N", "Al", "Al", "Al", "Al", "Al", "Al", "Al", "N", "N", "N", "N", "N", "N", "N", "Al", "Al", "Al", "Al", "Al", "Al", "Al", "N", "N", "N", "N", "N", "N", "N", "Al", "Al", "Al", "Al", "Al", "Al", "Al", "N", "N", "N", "N", "N", "N", "N", "Al", "Al", "Al", "Al", "Sc", "Sc", "Sc", "Al", "Ag", "Ag", "Ag", "Sc", "Sc", "Sc", "Ag", "Ag", "Ag", "Sc", "Sc", "Sc", "Ag", "Ag", "Ag", "Sc", "Sc", "Sc", "Ag", "Ag", "Ag", "Sc", "Sc", "Sc"], "cartesian_positions_angstrom": [[-7.345, 1.829, -14.501], [-3.093, 2.437, -14.422], [-4.532, -1.497, -14.386], [-6.538, -3.484, -14.225], [-3.435, 5.323, -14.167], [-4.654, 0.947, -12.231], [-5.888, 3.63, -12.833], [-6.185, -1.733, -11.973], [-1.651, 6.248, -11.972], [-1.493, 0.803, -11.966], [-3.149, -1.788, -11.903], [-3.034, 3.532, -11.925], [-1.522, 2.666, -10.325], [-6.216, 0.036, -10.357], [-4.664, -2.627, -10.251], [-3.14, 5.355, -10.314], [-1.602, 8.045, -10.266], [-3.105, -0.007, -10.33], [-4.603, 2.668, -10.264], [-6.202, 1.84, -9.701], [-6.168, -3.609, -9.658], [-4.673, -0.841, -9.642], [-1.546, 4.481, -9.67], [-4.709, 4.449, -9.653], [-3.09, 1.765, -9.645], [-1.571, -0.917, -9.62], [-6.212, 1.795, -7.789], [-6.206, -3.587, -7.767], [-4.662, -0.873, -7.758], [-1.548, 4.482, -7.786], [-4.662, 4.478, -7.765], [-3.087, 1.783, -7.76], [-1.566, -0.909, -7.748], [-4.657, 2.682, -7.18], [-7.762, 2.687, -7.178], [-6.216, 0.014, -7.168], [-4.658, -2.681, -7.176], [-1.542, 2.688, -7.17], [-3.106, 0.001, -7.146], [-3.11, 5.366, -7.166], [-4.657, -2.687, -5.279], [-6.214, 0.002, -5.277], [-3.105, -0.0, -5.263], [-4.658, 2.686, -5.282], [0.001, -0.001, -5.281], [-1.55, 2.692, -5.278], [-3.104, 5.374, -5.276], [-6.209, -3.587, -4.677], [-1.552, 4.482, -4.671], [-4.661, -0.896, -4.672], [-6.212, 1.795, -4.675], [-1.55, -0.899, -4.673], [-3.104, 1.796, -4.673], [-4.66, 4.48, -4.677], [-6.212, -3.586, -2.781], [-1.553, 4.483, -2.781], [-4.659, -0.897, -2.781], [-6.212, 1.793, -2.781], [-1.553, -0.897, -2.781], [-3.106, 1.793, -2.781], [-4.659, 4.483, -2.781], [-4.659, -2.69, -2.193], [-6.212, 0.0, -2.193], [-3.106, 0.0, -2.193], [-4.659, 2.69, -2.193], [0.0, 0.0, -2.193], [-1.553, 2.69, -2.193], [-3.106, 5.38, -2.193], [-4.659, -2.69, -0.294], [-6.212, 0.0, -0.294], [-3.106, 0.0, -0.294], [-4.659, 2.69, -0.294], [0.0, 0.0, -0.294], [-1.553, 2.69, -0.294], [-3.106, 5.38, -0.294], [-6.212, -3.586, 0.294], [-1.553, 4.483, 0.294], [-4.659, -0.897, 0.294], [-6.212, 1.793, 0.294], [-1.553, -0.897, 0.294], [-3.106, 1.793, 0.294], [-4.659, 4.483, 0.294], [-6.212, -3.586, 2.193], [-1.553, 4.483, 2.193], [-4.659, -0.897, 2.193], [-6.212, 1.793, 2.193], [-1.553, -0.897, 2.193], [-3.106, 1.793, 2.193], [-4.659, 4.483, 2.193], [-4.659, -2.69, 2.781], [-6.212, 0.0, 2.781], [-3.106, 0.0, 2.781], [-4.659, 2.69, 2.781], [0.0, 0.0, 2.781], [-1.553, 2.69, 2.781], [-3.106, 5.38, 2.781], [-4.659, -2.687, 4.674], [-6.206, -0.004, 4.675], [-3.108, 0.003, 4.676], [-4.654, 2.686, 4.67], [0.001, -0.0, 4.678], [-1.556, 2.685, 4.67], [-3.108, 5.381, 4.677], [-6.213, -3.581, 5.273], [-1.55, 4.477, 5.262], [-4.651, -0.897, 5.288], [-6.204, 1.792, 5.268], [-1.559, -0.89, 5.277], [-3.104, 1.792, 5.29], [-4.664, 4.476, 5.267], [-1.548, 4.473, 7.145], [-6.198, 1.792, 7.156], [-4.668, 4.469, 7.154], [-6.213, -3.576, 7.163], [-1.564, -0.888, 7.173], [-3.101, 1.795, 7.192], [-4.649, -0.899, 7.192], [-3.109, 5.37, 7.709], [-7.757, 2.693, 7.731], [-6.217, -0.001, 7.744], [-1.549, 2.692, 7.79], [-4.652, 2.686, 7.793], [-4.653, -2.7, 7.777], [-3.109, 0.013, 7.835], [-3.12, 5.281, 9.562], [-7.698, 2.726, 9.596], [-6.295, 0.047, 9.623], [-1.465, 2.73, 9.696], [-4.689, 2.697, 9.704], [-4.635, -2.771, 9.677], [-3.127, 0.043, 9.739], [-6.221, 1.803, 10.234], [-1.578, 4.509, 10.24], [-4.631, 4.469, 10.277], [-6.183, -3.618, 10.284], [-1.497, -0.951, 10.463], [-4.729, -0.926, 10.534], [-3.071, 1.87, 10.712], [-7.478, 1.016, 12.725], [-3.178, 4.56, 12.64], [-0.541, 0.929, 12.776], [-4.95, 0.493, 12.939], [-5.592, 3.306, 13.456], [-6.763, -1.728, 13.668], [-2.5, -0.996, 13.766], [-2.893, 1.997, 14.025], [-1.371, 6.403, 15.273], [-4.432, -2.527, 15.261], [-4.816, 0.381, 15.725], [-0.5, 1.093, 15.726], [-3.337, 4.364, 15.736], [-2.37, -0.756, 16.89], [-5.691, 2.788, 16.978], [-0.569, 3.766, 16.867], [-1.471, 6.244, 18.061], [-2.899, 2.156, 18.034], [-4.248, -2.644, 18.011], [-4.928, 0.137, 18.478], [-0.308, 1.034, 18.5], [-3.405, 4.626, 19.586], [-2.395, -0.548, 19.929], [-5.607, 2.762, 20.143], [-0.65, 3.628, 20.138]]}}, {"contact_face": "(111)", "contact_strains_percent": [-3.5, -3.5], "area_angstrom2": 75.2, "formula": "Ag24Al77N81Sc26", "electron_barrier_eV": 3.09, "hole_barrier_eV": 2.52, "interface_energy_J_per_m2": 0.55, "rough_electron_barrier_at_the_opposite_face_eV": 1.78, "k_mesh": [4, 4, 1], "largest_force_eV_per_angstrom": 0.041, "relaxation_settled": true, "thickest_mixed_layer_angstrom": 0.0, "contact_atoms": 50, "contact_atoms_over_3.6_angstrom_from_the_semiconductors": 32, "structure_from_the_learned_potential": {"lattice_angstrom": [[9.318, 0.0, 0.0], [-4.659, 8.069, 0.0], [3.404, -3.452, 35.283]], "species": ["Sc", "Sc", "Sc", "Sc", "Ag", "Ag", "Ag", "Ag", "Ag", "Ag", "Ag", "Sc", "Ag", "Sc", "Sc", "Sc", "Sc", "Sc", "N", "N", "N", "N", "N", "N", "N", "N", "N", "Al", "Al", "Al", "Al", "Al", "Al", "Al", "Al", "Al", "N", "N", "N", "N", "N", "N", "N", "N", "N", "Al", "Al", "Al", "Al", "Al", "Al", "Al", "Al", "Al", "N", "N", "N", "N", "N", "N", "N", "N", "N", "Al", "Al", "Al", "Al", "Al", "Al", "Al", "Al", "Al", "N", "N", "N", "N", "N", "N", "N", "N", "N", "Al", "Al", "Al", "Al", "Al", "Al", "Al", "Al", "Al", "N", "N", "N", "N", "N", "N", "N", "N", "N", "Al", "Al", "Al", "Al", "Al", "Al", "Al", "Al", "Al", "N", "N", "N", "N", "N", "N", "N", "N", "N", "Al", "Al", "Al", "Al", "Al", "Al", "Al", "Al", "Al", "N", "N", "N", "N", "N", "N", "N", "N", "N", "Al", "Al", "Al", "Al", "Al", "Al", "Al", "Al", "Al", "N", "N", "N", "N", "N", "N", "N", "N", "N", "Al", "Al", "Al", "Al", "Al", "Al", "Al", "Al", "Al", "N", "N", "N", "N", "N", "N", "N", "N", "N", "Al", "Al", "Al", "Al", "Al", "Sc", "Sc", "Sc", "Sc", "Ag", "Ag", "Ag", "Ag", "Sc", "Sc", "Sc", "Sc", "Ag", "Ag", "Ag", "Ag", "Sc", "Sc", "Sc", "Sc", "Ag", "Ag", "Ag", "Ag", "Sc", "Sc", "Sc", "Sc", "Ag", "Ag", "Ag", "Ag"], "cartesian_positions_angstrom": [[-0.853, 3.185, -15.501], [3.956, 3.189, -15.512], [1.55, 7.412, -15.385], [-3.109, 7.309, -15.044], [6.204, 1.926, -14.39], [3.673, 5.768, -14.428], [-0.591, 5.779, -14.454], [1.55, 2.36, -14.226], [3.79, 0.534, -13.92], [8.623, 0.53, -13.922], [6.203, 4.637, -13.832], [1.538, 4.91, -12.725], [1.548, 7.923, -12.508], [4.361, 2.896, -12.36], [-1.276, 2.888, -12.362], [-1.5, 6.346, -11.85], [4.603, 6.344, -11.846], [1.549, 0.98, -11.834], [3.146, 5.383, -10.431], [-0.04, 5.383, -10.435], [1.553, 2.607, -10.351], [-3.107, 5.461, -10.338], [-4.608, 8.038, -10.337], [-1.607, 8.037, -10.339], [-1.551, 2.699, -10.297], [4.654, 2.698, -10.298], [6.212, 0.009, -10.2], [1.553, 4.458, -9.75], [6.211, 1.783, -9.705], [3.062, 7.198, -9.669], [0.043, 7.198, -9.672], [4.676, 4.471, -9.658], [-1.57, 4.472, -9.659], [-0.042, 1.78, -9.633], [3.146, 1.778, -9.633], [-3.106, 7.18, -9.532], [1.553, 4.482, -7.856], [4.664, 4.488, -7.794], [6.212, 1.807, -7.798], [-1.557, 4.489, -7.795], [3.119, 7.164, -7.793], [-0.013, 7.164, -7.795], [-0.007, 1.785, -7.777], [3.113, 1.785, -7.776], [-3.106, 7.176, -7.705], [6.211, 0.006, -7.191], [3.101, 5.376, -7.179], [0.005, 5.376, -7.18], [1.552, 2.692, -7.178], [4.67, 2.69, -7.163], [7.753, 2.69, -7.163], [6.212, 5.371, -7.137], [4.645, 8.069, -7.131], [3.119, -0.001, -7.132], [-0.005, 0.001, -5.266], [-1.553, 2.691, -5.285], [-3.106, 5.374, -5.27], [3.11, 0.0, -5.266], [1.553, 2.692, -5.296], [0.003, 5.376, -5.297], [6.211, -0.001, -5.3], [4.658, 2.691, -5.285], [3.102, 5.375, -5.296], [3.1, 7.17, -4.669], [6.212, 1.791, -4.672], [4.655, 4.481, -4.666], [-3.106, 7.172, -4.663], [-0.001, 1.797, -4.667], [-1.549, 4.481, -4.666], [0.006, 7.17, -4.669], [3.106, 1.796, -4.667], [1.552, 4.482, -4.669], [3.106, 7.173, -2.781], [6.212, 1.793, -2.781], [4.659, 4.483, -2.781], [-3.106, 7.173, -2.781], [0.0, 1.793, -2.781], [-1.553, 4.483, -2.781], [0.0, 7.173, -2.781], [3.106, 1.793, -2.781], [1.553, 4.483, -2.781], [0.0, 0.0, -2.193], [-1.553, 2.69, -2.193], [-3.106, 5.38, -2.193], [3.106, 0.0, -2.193], [1.553, 2.69, -2.193], [0.0, 5.38, -2.193], [6.212, 0.0, -2.193], [4.659, 2.69, -2.193], [3.106, 5.38, -2.193], [0.0, 0.0, -0.294], [-1.553, 2.69, -0.294], [-3.106, 5.38, -0.294], [3.106, 0.0, -0.294], [1.553, 2.69, -0.294], [0.0, 5.38, -0.294], [6.212, 0.0, -0.294], [4.659, 2.69, -0.294], [3.106, 5.38, -0.294], [3.106, 7.173, 0.294], [6.212, 1.793, 0.294], [4.659, 4.483, 0.294], [-3.106, 7.173, 0.294], [0.0, 1.793, 0.294], [-1.553, 4.483, 0.294], [0.0, 7.173, 0.294], [3.106, 1.793, 0.294], [1.553, 4.483, 0.294], [3.106, 7.173, 2.193], [6.212, 1.793, 2.193], [4.659, 4.483, 2.193], [-3.106, 7.173, 2.193], [0.0, 1.793, 2.193], [-1.553, 4.483, 2.193], [0.0, 7.173, 2.193], [3.106, 1.793, 2.193], [1.553, 4.483, 2.193], [0.0, 0.0, 2.781], [-1.553, 2.69, 2.781], [-3.106, 5.38, 2.781], [3.106, 0.0, 2.781], [1.553, 2.69, 2.781], [0.0, 5.38, 2.781], [6.212, 0.0, 2.781], [4.659, 2.69, 2.781], [3.106, 5.38, 2.781], [0.004, 0.001, 4.686], [-1.556, 2.688, 4.69], [-3.104, 5.385, 4.687], [3.108, 0.002, 4.685], [1.558, 2.683, 4.689], [-0.002, 5.388, 4.687], [6.204, 0.004, 4.684], [4.659, 2.681, 4.684], [3.107, 5.38, 4.689], [3.099, 7.186, 5.247], [6.207, 1.79, 5.281], [4.666, 4.47, 5.246], [-3.096, 7.182, 5.272], [0.0, 1.793, 5.262], [-1.552, 4.484, 5.257], [-0.006, 7.184, 5.284], [3.113, 1.783, 5.286], [1.546, 4.479, 5.244], [3.092, 7.191, 7.147], [1.546, 4.478, 7.148], [4.668, 4.46, 7.146], [-1.55, 4.487, 7.164], [0.002, 1.795, 7.173], [-3.093, 7.186, 7.189], [3.117, 1.777, 7.206], [-0.009, 7.19, 7.203], [6.208, 1.79, 7.202], [3.115, 5.385, 7.622], [6.206, 5.383, 7.706], [4.654, 8.065, 7.722], [0.001, 5.393, 7.725], [1.565, 2.684, 7.732], [-1.555, 2.694, 7.742], [1.544, 8.072, 7.802], [4.658, 2.678, 7.803], [-1.55, 8.071, 7.87], [3.128, 5.388, 9.504], [6.188, 5.318, 9.601], [9.235, 0.023, 9.627], [0.015, 5.33, 9.631], [1.516, 2.727, 9.643], [-1.485, 2.745, 9.654], [1.588, 8.035, 9.721], [4.654, 2.736, 9.727], [-1.554, 8.066, 9.813], [1.597, 4.512, 10.092], [3.105, 7.114, 10.196], [4.625, 4.515, 10.165], [-1.554, 4.511, 10.165], [0.004, 1.803, 10.159], [6.284, 1.828, 10.601], [-3.185, 7.132, 10.568], [0.043, 7.09, 10.696], [3.056, 1.868, 10.698], [2.83, 5.164, 12.404], [-2.194, 5.173, 12.684], [0.293, 1.076, 12.736], [4.913, 1.026, 13.052], [0.307, 4.094, 13.13], [4.93, 3.86, 13.733], [2.645, 7.674, 13.592], [-2.062, 7.75, 13.814], [7.335, 2.452, 13.729], [4.947, 6.524, 14.874], [2.537, 2.493, 13.826], [0.302, 6.628, 14.922], [-1.847, 4.831, 15.632], [0.256, 1.518, 15.593], [2.444, 4.867, 15.591], [5.013, 1.3, 15.78], [0.302, 3.851, 17.326], [-2.054, 7.763, 16.664], [4.958, 3.973, 16.798], [2.662, 7.76, 16.53], [4.942, 6.6, 17.697], [7.158, 2.381, 17.866], [0.316, 6.683, 17.826], [2.774, 2.376, 17.798], [-2.04, 5.169, 18.47], [0.318, 1.227, 18.538], [2.635, 5.143, 18.466], [4.948, 1.175, 19.303]]}, "structure_relaxed_in_r2scan": {"lattice_angstrom": [[9.318, 0.0, 0.0], [-4.659, 8.069, 0.0], [3.404, -3.483, 35.203]], "species": ["Sc", "Sc", "Sc", "Sc", "Ag", "Ag", "Ag", "Ag", "Ag", "Ag", "Ag", "Sc", "Ag", "Sc", "Sc", "Sc", "Sc", "Sc", "N", "N", "N", "N", "N", "N", "N", "N", "N", "Al", "Al", "Al", "Al", "Al", "Al", "Al", "Al", "Al", "N", "N", "N", "N", "N", "N", "N", "N", "N", "Al", "Al", "Al", "Al", "Al", "Al", "Al", "Al", "Al", "N", "N", "N", "N", "N", "N", "N", "N", "N", "Al", "Al", "Al", "Al", "Al", "Al", "Al", "Al", "Al", "N", "N", "N", "N", "N", "N", "N", "N", "N", "Al", "Al", "Al", "Al", "Al", "Al", "Al", "Al", "Al", "N", "N", "N", "N", "N", "N", "N", "N", "N", "Al", "Al", "Al", "Al", "Al", "Al", "Al", "Al", "Al", "N", "N", "N", "N", "N", "N", "N", "N", "N", "Al", "Al", "Al", "Al", "Al", "Al", "Al", "Al", "Al", "N", "N", "N", "N", "N", "N", "N", "N", "N", "Al", "Al", "Al", "Al", "Al", "Al", "Al", "Al", "Al", "N", "N", "N", "N", "N", "N", "N", "N", "N", "Al", "Al", "Al", "Al", "Al", "Al", "Al", "Al", "Al", "N", "N", "N", "N", "N", "N", "N", "N", "N", "Al", "Al", "Al", "Al", "Al", "Sc", "Sc", "Sc", "Sc", "Ag", "Ag", "Ag", "Ag", "Sc", "Sc", "Sc", "Sc", "Ag", "Ag", "Ag", "Ag", "Sc", "Sc", "Sc", "Sc", "Ag", "Ag", "Ag", "Ag", "Sc", "Sc", "Sc", "Sc", "Ag", "Ag", "Ag", "Ag"], "cartesian_positions_angstrom": [[-0.806, 3.198, -15.432], [3.902, 3.205, -15.466], [1.554, 7.368, -15.323], [-3.123, 7.345, -14.955], [6.19, 1.912, -14.507], [3.702, 5.765, -14.439], [-0.623, 5.785, -14.476], [1.56, 2.309, -14.204], [3.812, 0.503, -13.86], [8.586, 0.503, -13.858], [6.202, 4.6, -13.778], [1.51, 4.884, -12.74], [1.546, 7.94, -12.49], [4.434, 2.797, -12.366], [-1.394, 2.788, -12.362], [-1.515, 6.366, -11.885], [4.614, 6.357, -11.868], [1.543, 0.977, -11.808], [3.141, 5.392, -10.388], [-0.028, 5.392, -10.394], [1.553, 2.614, -10.293], [-3.106, 5.45, -10.283], [-4.618, 8.047, -10.286], [-1.595, 8.046, -10.29], [-1.554, 2.698, -10.271], [4.656, 2.697, -10.277], [6.211, 0.011, -10.148], [1.555, 4.466, -9.747], [6.21, 1.785, -9.699], [3.068, 7.197, -9.665], [0.036, 7.194, -9.669], [4.674, 4.475, -9.669], [-1.564, 4.479, -9.673], [-0.042, 1.787, -9.627], [3.146, 1.784, -9.628], [-3.105, 7.178, -9.55], [1.554, 4.483, -7.826], [4.661, 4.487, -7.776], [6.211, 1.811, -7.768], [-1.553, 4.488, -7.778], [3.12, 7.164, -7.764], [-0.014, 7.164, -7.766], [-0.009, 1.788, -7.75], [3.115, 1.788, -7.75], [-3.106, 7.179, -7.696], [6.211, 0.006, -7.204], [3.102, 5.376, -7.184], [0.005, 5.376, -7.184], [1.553, 2.695, -7.186], [4.669, 2.694, -7.166], [7.754, 2.695, -7.168], [6.213, 5.373, -7.156], [4.648, 8.069, -7.141], [3.118, -0.001, -7.141], [-0.004, 0.002, -5.256], [-1.553, 2.693, -5.273], [-3.106, 5.375, -5.266], [3.11, 0.002, -5.257], [1.553, 2.693, -5.285], [0.004, 5.376, -5.283], [6.212, 0.001, -5.29], [4.659, 2.693, -5.272], [3.103, 5.376, -5.283], [3.1, 7.172, -4.679], [6.212, 1.791, -4.68], [4.656, 4.483, -4.674], [-3.106, 7.172, -4.673], [-0.0, 1.798, -4.676], [-1.55, 4.483, -4.674], [0.007, 7.172, -4.679], [3.106, 1.798, -4.676], [1.553, 4.482, -4.677], [3.106, 7.173, -2.781], [6.212, 1.793, -2.781], [4.659, 4.483, -2.781], [-3.106, 7.173, -2.781], [0.0, 1.793, -2.781], [-1.553, 4.483, -2.781], [0.0, 7.173, -2.781], [3.106, 1.793, -2.781], [1.553, 4.483, -2.781], [0.0, 0.0, -2.193], [-1.553, 2.69, -2.193], [-3.106, 5.38, -2.193], [3.106, 0.0, -2.193], [1.553, 2.69, -2.193], [0.0, 5.38, -2.193], [6.212, 0.0, -2.193], [4.659, 2.69, -2.193], [3.106, 5.38, -2.193], [0.0, 0.0, -0.294], [-1.553, 2.69, -0.294], [-3.106, 5.38, -0.294], [3.106, 0.0, -0.294], [1.553, 2.69, -0.294], [0.0, 5.38, -0.294], [6.212, 0.0, -0.294], [4.659, 2.69, -0.294], [3.106, 5.38, -0.294], [3.106, 7.173, 0.294], [6.212, 1.793, 0.294], [4.659, 4.483, 0.294], [-3.106, 7.173, 0.294], [0.0, 1.793, 0.294], [-1.553, 4.483, 0.294], [0.0, 7.173, 0.294], [3.106, 1.793, 0.294], [1.553, 4.483, 0.294], [3.106, 7.173, 2.193], [6.212, 1.793, 2.193], [4.659, 4.483, 2.193], [-3.106, 7.173, 2.193], [0.0, 1.793, 2.193], [-1.553, 4.483, 2.193], [0.0, 7.173, 2.193], [3.106, 1.793, 2.193], [1.553, 4.483, 2.193], [0.0, 0.0, 2.781], [-1.553, 2.69, 2.781], [-3.106, 5.38, 2.781], [3.106, 0.0, 2.781], [1.553, 2.69, 2.781], [0.0, 5.38, 2.781], [6.212, 0.0, 2.781], [4.659, 2.69, 2.781], [3.106, 5.38, 2.781], [0.002, 0.001, 4.677], [-1.554, 2.688, 4.68], [-3.106, 5.384, 4.676], [3.106, 0.002, 4.675], [1.557, 2.685, 4.678], [-0.002, 5.386, 4.677], [6.205, 0.005, 4.675], [4.658, 2.681, 4.675], [3.107, 5.38, 4.674], [3.099, 7.182, 5.258], [6.209, 1.793, 5.29], [4.663, 4.471, 5.258], [-3.099, 7.18, 5.282], [0.001, 1.793, 5.274], [-1.554, 4.484, 5.266], [-0.006, 7.184, 5.288], [3.11, 1.785, 5.292], [1.549, 4.48, 5.255], [3.094, 7.183, 7.145], [1.549, 4.479, 7.143], [4.663, 4.462, 7.143], [-1.552, 4.487, 7.16], [0.002, 1.794, 7.173], [-3.1, 7.18, 7.184], [3.113, 1.781, 7.197], [-0.01, 7.189, 7.188], [6.212, 1.793, 7.196], [3.113, 5.38, 7.669], [6.202, 5.377, 7.732], [4.649, 8.063, 7.747], [0.002, 5.39, 7.736], [1.563, 2.689, 7.755], [-1.551, 2.697, 7.766], [1.546, 8.07, 7.805], [4.658, 2.68, 7.815], [-1.554, 8.07, 7.866], [3.126, 5.379, 9.54], [6.183, 5.306, 9.61], [9.226, 0.019, 9.634], [0.015, 5.331, 9.618], [1.515, 2.737, 9.647], [-1.471, 2.752, 9.665], [1.587, 8.042, 9.699], [4.658, 2.725, 9.717], [-1.565, 8.069, 9.78], [1.586, 4.518, 10.163], [3.088, 7.114, 10.24], [4.623, 4.495, 10.226], [-1.549, 4.525, 10.199], [0.017, 1.794, 10.197], [6.294, 1.826, 10.592], [-3.187, 7.124, 10.568], [0.036, 7.09, 10.67], [3.052, 1.861, 10.696], [2.788, 5.139, 12.51], [-2.101, 5.181, 12.735], [0.336, 1.116, 12.754], [4.942, 1.014, 12.989], [0.316, 3.991, 13.212], [4.982, 3.863, 13.634], [2.709, 7.692, 13.528], [-2.053, 7.759, 13.765], [7.347, 2.405, 13.973], [4.95, 6.508, 14.782], [2.603, 2.476, 13.95], [0.334, 6.599, 14.793], [-1.873, 4.877, 15.663], [0.303, 1.439, 15.622], [2.498, 4.88, 15.614], [4.971, 1.294, 15.684], [0.309, 3.846, 17.292], [-2.051, 7.73, 16.655], [4.969, 3.952, 16.823], [2.675, 7.754, 16.441], [4.922, 6.603, 17.65], [7.153, 2.357, 17.775], [0.319, 6.668, 17.718], [2.765, 2.354, 17.756], [-2.064, 5.155, 18.482], [0.31, 1.231, 18.59], [2.649, 5.12, 18.492], [4.95, 1.133, 19.218]]}}], "notes_on_the_results": {"notes": ["in 1 of its 2 cells the two crystals have mixed, so the interface isn't abrupt: the barrier there is that of the mixed layer found, and not of the contact's own crystal and face, and the interface energy includes the heat of that reaction, as far as this thin cell and short search let it go", "the search could add or remove atoms at the chemical potentials given, as if from a reservoir, and the interface energy includes what that gained; had the two crystals been their only source, with pure elements left over, the same cells would give 1.33 J/m², or less if those elements reacted in turn"]}, "run_times": ["structure search with the learned potential PET-MAD, 2 runs (163 to 208 atoms): 780 to 838 s each on 16 vCPUs (AMD EPYC).", "r²SCAN relaxation in our DFT code, 2 runs (163 to 208 atoms): 249 to 567 s each on 16 vCPUs (Intel Xeon).", "r²SCAN single point in our DFT code (163 atoms): 918 s on 16 vCPUs (Intel Xeon).", "r²SCAN single point in our DFT code (208 atoms): 779 s on 16 vCPUs (Intel Xeon)."]}